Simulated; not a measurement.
{"formula": "LaYGaSn", "space_group": "Amm2", "property": "magnetic moments under pressure", "method": {"name": "r²SCAN, from cells of slightly less and more volume with the shape and atoms relaxed, at 0 K", "program": "dft", "known_error": "In our tests of r²SCAN on three strongly magnetic metals, the net moment's fall with pressure was within 12% of the measured one in two of them, but three times too small in YFe₂, and in 29 crystals whose d ln m/d ln V was 1 or more, another meta-GGA found no magnetic order in half, and typically differed by a factor of two in the rest."}, "notes": ["The values leave out spin–orbit coupling."], "caution": "The crystal's structure or ground state is in some doubt; see the notes after the results.", "values": {"log_moment_slope_with_log_volume": -0.35, "hydrostatic_bulk_modulus_GPa": 63.8}, "structure": {"cell": {"a": 4.236, "b": 4.585, "c": 11.562}, "sites": [["La", "2a", 0, 0, 0], ["Y", "2b", 0.5, 0, 0.2813], ["Ga", "2b", 0.5, 0, 0.5609], ["Sn", "2a", 0, 0, 0.7168]], "relaxed_in": "r²SCAN", "starting_structure": "a calculated one from the Alexandria database"}, "ground_state": {"method": "r²SCAN", "program": "dft", "energy_above_hull_meV_per_atom": 69, "magnetic_order": "antiferromagnetic", "kind_of_order_is_decided_in_this_method": false}, "notes_on_the_results": {"notes": ["With 2% less and more volume (steps of 0.02 in ln V), and the shape and atoms relaxed, in the same magnetic order, the pressure changes by +1.33 and −1.22 GPa, which is a bulk modulus of 63.8 GPa. Each 1% of volume changes a by 0.34%, b by 0.34% and c by 0.32%.", "The integral of the spin density's size, which is 0.20 μB per atom, changes by +0.69% when squeezed and by −0.72% when stretched, so d ln m/d ln V is −0.35.", "The remaining notes are on the crystal's structure and ground state.", "The magnetic order is undecided, since the lowest states are too close to rank with confidence. Only some starts reach its moments, and DFT often gives such a metal moments that the real one lacks, so this one's may not be real."]}, "run_times": {"this_property": ["r²SCAN relaxation in a fixed cell, 6 runs (8 atoms, 384 k-points, spin-polarised): from 22 s (1 step) to 67 s (4 steps) on 16 vCPUs (Intel Xeon), summing to 4.6 min."]}}